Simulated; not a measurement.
{"formula": "Ca2InNbO6", "space_group": "P2_1/c", "property": "effective masses", "method": {"name": "r²SCAN without spin–orbit coupling or phonons, as the bare bands' conductivity masses, averaged over each edge's carriers at 300 K", "program": "The DFT code and BoltzTraP2 26.3.1", "known_error": "We have no test on bands as narrow as its holes', whose masses depend strongly on the functional, and whose real carriers often hop as small polarons, while in our tests the electrons' masses of 12 semiconductors were 8% off HSE06's."}, "notes": ["A carrier's mass is the harmonic mean over directions.", "The distance to the next band is the least at one k-point, among the states within 0.1 eV of the edge.", "Coordinates of k are in the reciprocal axes of the conventional cell.", "The remaining notes are on the crystal's structure and ground state.", "In a wide-gap oxide of Ti, V, Nb, Ta, Mo or W, the gap in r²SCAN is typically 0 to 15% below the measured edge of absorption, by our tests."], "values": {"electron_mass_mₑ": 1.0, "electron_masses_by_direction_mₑ": {"at 14° from c": 0.82, "along b": 0.97, "at 14° from the normal to the bc plane": 1.6}, "electron_density_of_states_mass_mₑ": 1.0, "effective_density_of_conduction_states_at_300_K_per_cm3": 2.6e+19, "conduction_bottom_at": "Γ", "distance_to_the_next_conduction_band_eV": 0.0, "hole_mass_mₑ": 4.6, "hole_masses_by_direction_mₑ": {"at 5° from [10−1]": 4.2, "along b": 4.3, "at 25° from the normal to the bc plane": 5.3}, "hole_density_of_states_mass_mₑ": 12, "effective_density_of_valence_states_at_300_K_per_cm3": 1e+21, "valence_top_at": "near k = (0.26, 0.32, −0.37)", "distance_to_the_next_valence_band_eV": 0.0}, "structure": {"cell": {"a": 5.512, "b": 5.722, "c": 9.634, "beta": 124.74}, "sites": [["Ca", "4e", 0.2327, 0.0552, 0.7473], ["In", "2a", 0, 0, 0], ["Nb", "2d", 0.5, 0, 0.5], ["O", "4e", 0.1564, 0.1897, 0.4486], ["O", "4e", 0.2547, 0.7123, 0.4403], ["O", "4e", 0.3669, 0.0407, 0.2609]], "relaxed_in": "r²SCAN", "starting_structure": "a calculated one from the Open Quantum Materials Database"}, "ground_state": {"method": "r²SCAN", "program": "dft", "energy_above_hull_meV_per_atom": 0, "magnetic_order": "none"}, "run_times": {"this_property": ["r²SCAN single point with band energies, 6 runs (20 atoms, 36 k-points): from 10 s (bands at 67 k-points) to 27 s (bands at 320 k-points) on 16 vCPUs (AMD EPYC), summing to 1.8 min.", "r²SCAN single point with band energies (20 atoms, 36 k-points, bands at 1 k-point): 11 s on 4 vCPUs (AMD EPYC).", "BoltzTraP2, band interpolation and Boltzmann transport (20 atoms, 13 bands, 648 irreducible k-points): 36 s on 4 vCPUs (AMD EPYC).", "Together these used 31 vCPU-minutes."]}}